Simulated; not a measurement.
{"formula": "BaP2O6", "space_group": "P2_12_12_1", "property": "Seebeck coefficient against doping and temperature", "of": {"carriers": "electrons"}, "method": {"name": "Boltzmann equation at a constant relaxation time, on r²SCAN's bands with spin–orbit coupling", "program": "The DFT code and BoltzTraP2 26.3.1", "known_error": "In our only tests with gaps over 1 eV in r²SCAN, on three oxides and TiCoSb, whose gaps reach 2.2 eV, it fell short of all 14 measured coefficients, typically by a third. Our checks add no k-points between the lines that a note describes, so a value can occasionally be off by several times what they show, above all where many bands cross near an edge, as in a supercell."}, "notes": ["Each mass is that of one parabolic band with as many electrons and the same conductivity or Seebeck coefficient.", "The values without an axis are for grains of all orientations side by side.", "While one sign of carrier conducts, the coefficient depends on how the relaxation time changes with energy, and not on its length. The second set of values has scattering in proportion to the density of states, which in doped crystals missed measurements by more, nearly always falling short, and sometimes had the wrong sign.", "The highest power factor is sought among the dopings of 10¹⁷ to 10²¹ per cm³ that give the coefficient the carriers' own sign, and leave the Fermi level within 0.5 eV of the gap.", "Doping only moves the Fermi level in the static crystal's bands, which is crude at 10²¹ per cm³. Phonon drag and polarons are left out, and whether the crystal can be so doped or so heated isn't calculated.", "The remaining notes are on the crystal's structure and ground state.", "The gap in r²SCAN is typically 20 to 30% too narrow, by our tests."], "caution": "Some of these results are doubtful; see the notes after them.", "values": {"net_doping_per_cm3": [1e+18, 1e+19, 1e+20, 1e+21], "seebeck_coefficient_microvolt_per_K": {"300 K": [-402, -211, -68, null], "600 K": [-492, -297, -123, null], "900 K": [-546, -349, -165, null]}, "seebeck_coefficient_with_scattering_by_density_of_states_microvolt_per_K": {"300 K": [-357, -170, -43, null], "600 K": [-445, -251, -86, null], "900 K": [-496, -300, -121, null]}, "seebeck_coefficient_by_axis_microvolt_per_K": {"a": {"300 K": [-402, -211, -67, null], "600 K": [-492, -296, -123, null], "900 K": [-545, -348, -164, null]}, "b": {"300 K": [-402, -211, -68, null], "600 K": [-493, -297, -123, null], "900 K": [-546, -349, -165, null]}, "c": {"300 K": [-402, -211, -68, null], "600 K": [-492, -297, -124, null], "900 K": [-546, -350, -166, null]}}, "conductivity_over_relaxation_time_1e18_per_ohm_m_s": {"300 K": [0.056, 0.56, 5.4, null], "600 K": [0.055, 0.55, 5.3, null], "900 K": [0.053, 0.53, 5.2, null]}, "conductivity_over_relaxation_time_by_axis_1e18_per_ohm_m_s": {"a": {"300 K": [0.058, 0.57, 5.5, null], "600 K": [0.056, 0.56, 5.4, null], "900 K": [0.054, 0.54, 5.2, null]}, "b": {"300 K": [0.059, 0.59, 5.7, null], "600 K": [0.058, 0.57, 5.6, null], "900 K": [0.056, 0.56, 5.4, null]}, "c": {"300 K": [0.053, 0.53, 5.0, null], "600 K": [0.051, 0.51, 5.0, null], "900 K": [0.05, 0.5, 4.9, null]}}, "fermi_level_above_the_conduction_band_bottom_eV": {"300 K": [-0.05, 0.01, 0.15, null], "600 K": [-0.17, -0.04, 0.14, null], "900 K": [-0.3, -0.12, 0.11, null]}, "conductivity_mass_in_electron_masses": {"300 K": [0.5, 0.5, 0.52, null], "600 K": [0.51, 0.52, 0.53, null], "900 K": [0.53, 0.53, 0.54, null]}, "seebeck_mass_in_electron_masses": {"300 K": [0.49, 0.49, 0.5, null], "600 K": [0.5, 0.5, 0.5, null], "900 K": [0.5, 0.5, 0.51, null]}, "highest_power_factor_over_relaxation_time_1e10_W_per_m_K2_s": {"300 K": 2.9, "600 K": 8.1, "900 K": 14}, "doping_at_that_power_factor_per_cm3": {"300 K": 3e+19, "600 K": 9e+19, "900 K": 2e+20}, "seebeck_coefficient_at_that_power_factor_microvolt_per_K": {"300 K": -134, "600 K": -133, "900 K": -136}, "gap_of_these_bands_eV": 6.24}, "structure": {"cell": {"a": 4.511, "b": 8.35, "c": 13.434}, "sites": [["Ba", "4a", 0.0107, 0.0554, 0.124], ["P", "4a", 0.0368, 0.3234, 0.6536], ["P", "4a", 0.0412, 0.9711, 0.3952], ["O", "4a", -0.0003, 0.868, 0.7402], ["O", "4a", 0.0249, 0.882, 0.2994], ["O", "4a", 0.0309, 0.66, 0.8829], ["O", "4a", 0.0384, 0.3814, 0.0127], ["O", "4a", 0.1319, 0.6391, 0.1155], ["O", "4a", 0.1342, 0.9558, 0.9154]], "relaxed_in": "r²SCAN", "starting_structure": "a measured one from the Crystallography Open Database"}, "ground_state": {"method": "r²SCAN", "program": "dft", "energy_above_hull_meV_per_atom": 0, "magnetic_order": "none"}, "notes_on_the_results": {"notes": ["The bands have a gap of 6.24 eV, against a gap of 6.24 eV without spin–orbit coupling.", "The sums count the calculated bands' states within 1.2 eV of the band edges, with BoltzTraP2's limit on the Fermi function's argument (fd._FD_XMAX) set to 60. For the second set, our script finds the mean squared velocity at each energy in bins of 0.005 meV, on up to eight randomly shifted k-meshes.", "BoltzTraP2 interpolated the bands from 360 k-points that symmetry leaves distinct, and misses further points near the edges by about 1 meV. The crystal's lattice planes lie up to 13.4 Å apart, so each k-point near a band edge was put on a line of 16 across the zone, at right angles to those planes. As a check, the sums were repeated with lines of half as many, and with a Fourier series that is smoother from one line to the next, each time with other random shifts. That changes the given tables of Seebeck coefficients and conductivities by 2% or less, with a coefficient's size taken as at least 86 μV/K and at most 500.", "A null Seebeck coefficient at one doping is where the Fermi level would lie over 0.5 eV beyond the gap, which wasn't calculated."]}, "run_times": {"this_property": ["r²SCAN+SOC single point with band energies, 3 runs (36 atoms, 24 k-points): from 62 s (bands at 22 k-points) to 1.9 min (bands at 58 k-points) on 16 vCPUs (AMD EPYC), summing to 4.2 min.", "r²SCAN+SOC single point with band energies, 2 runs (36 atoms, 24 k-points): 4.0 min (bands at 136 k-points) and 5.9 min (bands at 137 k-points) on 16 vCPUs (Intel Xeon).", "BoltzTraP2, band interpolation and Boltzmann transport, 3 runs (36 atoms, 40 bands): from 48 s (194 irreducible k-points) to 59 s (360 irreducible k-points) on 4 vCPUs (AMD EPYC), summing to 2.7 min.", "Together these used 3.9 vCPU-hours."]}}